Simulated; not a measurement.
{"series": "Core levels after adsorption of MoO2Cl2 on bare oxides", "what_changes": "the oxide", "about": "These values are gathered from the members' own records, and the series may have further members that aren't given here. A pair of members is compared in the methods that have both. The methods disagree on it if two put it in opposite orders, each by more than any stated margin, and it's otherwise too close to tell if one is within that margin. Signs are counted likewise. A percentage is null where the mean size is within the margin. Agreement between methods doesn't show that they're right.", "quantities": [{"quantity": "Mo 3d5/2 binding energy from the clean face's vacuum level, in eV", "methods_and_checks": ["Plane-wave PAW DFT in VASP 6.6.1, as the difference of total energies with and without a core hole, corrected on a surface for the hole's periodic images. Each functional takes the same structure, which r²SCAN+rVV10 in our DFT code relaxed, mostly from a learned potential's proposal. Each element's binding energies are tied to one measured line, so the functionals' agreement on their size shows little, and it's their changes between members that test them. The runs have a frozen core, and on our test molecules r²SCAN's 2p shifts of Al, Si, P and S were on average 6 to 7% larger than all-electron PySCF's, by up to 0.6 eV, and some metals' were off by as large a share or more. A small shift whose initial- and final-state parts nearly cancel can be off by a larger one. A member with unlike atoms of an element gives the sort that its note names. Unless the quantity names an element, that atom can be of another element from one member to the next, as the one that binds comes first. Outside metals each face has its own zero, its vacuum level, so a change of binding energy between faces includes that of their potentials, and spectra wouldn't show it as it stands. Members can differ in their site and coverage, and their own records have the known errors."], "members": [{"member": "bare MgO(100)", "note": "3d5/2 of Mo in MoO2Cl2, bonded to 2 O and 2 Cl, and to O of the surface; its own record has a doubt; its sort is unchecked against measurements. Its energy was slow to settle, probably as electrons drifted into a level that the hole pulls down, so every functional's value may include some or all of that transfer.", "r²SCAN": 236.75, "HSE06": 237.64, "PBEsol": 236.29}, {"member": "bare anatase TiO₂(101)", "note": "3d5/2 of Mo in MoO2Cl2, bonded to 2 O and 2 Cl, and to O of the surface; its own record has a doubt; its sort is unchecked against measurements. Its energy was slow to settle, probably as electrons drifted into a level that the hole pulls down, so every functional's value may include some or all of that transfer.", "r²SCAN": 238.0, "HSE06": 238.83, "PBEsol": 237.45}, {"member": "bare wurtzite ZnO(10-10)", "note": "3d5/2 of Mo in MoO2Cl2, bonded to 2 O and 2 Cl, and to O of the surface; its own record has a doubt; its sort is unchecked against measurements. Its energy was slow to settle, probably as electrons drifted into a level that the hole pulls down, so every functional's value may include some or all of that transfer. Its values, but for PBEsol's, are from a second start, which stops sooner, with less transfer of electrons, and where a transfer is real the first may be the better.", "HSE06": 238.51, "PBEsol": 237.03}, {"member": "bare β-Ga₂O₃(010)", "note": "3d5/2 of Mo in MoO2Cl2, bonded to 2 O and 2 Cl, and to 2 O of the surface; its own record has a doubt; its sort is unchecked against measurements. Its energy was slow to settle, probably as electrons drifted into a level that the hole pulls down, so every functional's value may include some or all of that transfer.", "r²SCAN": 238.27, "HSE06": 239.2, "PBEsol": 237.77}, {"member": "bare monoclinic ZrO₂(-111)", "note": "3d5/2 of Mo in MoO2Cl2, bonded to 2 O and 2 Cl, and to 2 O of the surface; its own record has a doubt; its sort is unchecked against measurements. Its energy was slow to settle, probably as electrons drifted into a level that the hole pulls down, so every functional's value may include some or all of that transfer.", "r²SCAN": 237.38, "HSE06": 238.19, "PBEsol": 236.88}, {"member": "bare bixbyite In₂O₃(111)", "note": "3d5/2 of Mo in MoO2Cl2, bonded to 2 O and 2 Cl, and to O of the surface; its own record has a doubt; its sort is unchecked against measurements. Its energy was slow to settle, probably as electrons drifted into a level that the hole pulls down, so every functional's value may include some or all of that transfer.", "r²SCAN": 237.61, "HSE06": 238.5, "PBEsol": 237.12}, {"member": "bare hexagonal La₂O₃(0001)", "note": "3d5/2 of Mo in MoO2Cl2, bonded to 2 O and 2 Cl, and to O of the surface; its own record has a doubt; its sort is unchecked against measurements. Its energy was slow to settle, as La₂O₃'s is without a hole too. Its values, but for PBEsol's, are from a second start, which stops sooner, with less transfer of electrons, and where a transfer is real the first may be the better.", "PBEsol": 236.48}, {"member": "bare monoclinic HfO₂(-111)", "note": "3d5/2 of Mo in MoO2Cl2, bonded to 2 O and 2 Cl, and to 2 O of the surface; its own record has a doubt; its sort is unchecked against measurements. Its energy was slow to settle, probably as electrons drifted into a level that the hole pulls down, so every functional's value may include some or all of that transfer.", "r²SCAN": 237.6, "HSE06": 238.41, "PBEsol": 237.09}]}, {"quantity": "shift from free MoO2Cl2's Mo bonded to 2 O and 2 Cl, in eV", "methods_and_checks": ["Plane-wave PAW DFT in VASP 6.6.1, as the difference of total energies with and without a core hole, corrected on a surface for the hole's periodic images. Each functional takes the same structure, which r²SCAN+rVV10 in our DFT code relaxed, mostly from a learned potential's proposal. Each element's binding energies are tied to one measured line, so the functionals' agreement on their size shows little, and it's their changes between members that test them. The runs have a frozen core, and on our test molecules r²SCAN's 2p shifts of Al, Si, P and S were on average 6 to 7% larger than all-electron PySCF's, by up to 0.6 eV, and some metals' were off by as large a share or more. A small shift whose initial- and final-state parts nearly cancel can be off by a larger one. A member with unlike atoms of an element gives the sort that its note names. Unless the quantity names an element, that atom can be of another element from one member to the next, as the one that binds comes first. Outside metals each face has its own zero, its vacuum level, so a change of binding energy between faces includes that of their potentials, and spectra wouldn't show it as it stands. Members can differ in their site and coverage, and their own records have the known errors."], "members": [{"member": "bare MgO(100)", "note": "3d5/2 of Mo in MoO2Cl2, bonded to 2 O and 2 Cl, and to O of the surface; counted from free MoO2Cl2's Mo bonded to 2 O and 2 Cl; its own record has a doubt; its sort is unchecked against measurements. Its energy was slow to settle, probably as electrons drifted into a level that the hole pulls down, so every functional's value may include some or all of that transfer.", "r²SCAN": -2.87, "HSE06": -2.63, "PBEsol": -2.85}, {"member": "bare anatase TiO₂(101)", "note": "3d5/2 of Mo in MoO2Cl2, bonded to 2 O and 2 Cl, and to O of the surface; counted from free MoO2Cl2's Mo bonded to 2 O and 2 Cl; its own record has a doubt; its sort is unchecked against measurements. Its energy was slow to settle, probably as electrons drifted into a level that the hole pulls down, so every functional's value may include some or all of that transfer.", "r²SCAN": -1.61, "HSE06": -1.44, "PBEsol": -1.69}, {"member": "bare wurtzite ZnO(10-10)", "note": "3d5/2 of Mo in MoO2Cl2, bonded to 2 O and 2 Cl, and to O of the surface; counted from free MoO2Cl2's Mo bonded to 2 O and 2 Cl; its own record has a doubt; its sort is unchecked against measurements. Its energy was slow to settle, probably as electrons drifted into a level that the hole pulls down, so every functional's value may include some or all of that transfer. Its values, but for PBEsol's, are from a second start, which stops sooner, with less transfer of electrons, and where a transfer is real the first may be the better.", "HSE06": -1.76, "PBEsol": -2.11}, {"member": "bare β-Ga₂O₃(010)", "note": "3d5/2 of Mo in MoO2Cl2, bonded to 2 O and 2 Cl, and to 2 O of the surface; counted from free MoO2Cl2's Mo bonded to 2 O and 2 Cl; its own record has a doubt; its sort is unchecked against measurements. Its energy was slow to settle, probably as electrons drifted into a level that the hole pulls down, so every functional's value may include some or all of that transfer.", "r²SCAN": -1.34, "HSE06": -1.08, "PBEsol": -1.37}, {"member": "bare monoclinic ZrO₂(-111)", "note": "3d5/2 of Mo in MoO2Cl2, bonded to 2 O and 2 Cl, and to 2 O of the surface; counted from free MoO2Cl2's Mo bonded to 2 O and 2 Cl; its own record has a doubt; its sort is unchecked against measurements. Its energy was slow to settle, probably as electrons drifted into a level that the hole pulls down, so every functional's value may include some or all of that transfer.", "r²SCAN": -2.23, "HSE06": -2.08, "PBEsol": -2.26}, {"member": "bare bixbyite In₂O₃(111)", "note": "3d5/2 of Mo in MoO2Cl2, bonded to 2 O and 2 Cl, and to O of the surface; counted from free MoO2Cl2's Mo bonded to 2 O and 2 Cl; its own record has a doubt; its sort is unchecked against measurements. Its energy was slow to settle, probably as electrons drifted into a level that the hole pulls down, so every functional's value may include some or all of that transfer.", "r²SCAN": -2.0, "HSE06": -1.77}, {"member": "bare hexagonal La₂O₃(0001)", "note": "3d5/2 of Mo in MoO2Cl2, bonded to 2 O and 2 Cl, and to O of the surface; counted from free MoO2Cl2's Mo bonded to 2 O and 2 Cl; its own record has a doubt; its sort is unchecked against measurements. Its energy was slow to settle, as La₂O₃'s is without a hole too. Its values, but for PBEsol's, are from a second start, which stops sooner, with less transfer of electrons, and where a transfer is real the first may be the better.", "PBEsol": -2.66}, {"member": "bare monoclinic HfO₂(-111)", "note": "3d5/2 of Mo in MoO2Cl2, bonded to 2 O and 2 Cl, and to 2 O of the surface; counted from free MoO2Cl2's Mo bonded to 2 O and 2 Cl; its own record has a doubt; its sort is unchecked against measurements. Its energy was slow to settle, probably as electrons drifted into a level that the hole pulls down, so every functional's value may include some or all of that transfer.", "r²SCAN": -2.01, "HSE06": -1.86, "PBEsol": -2.05}]}, {"quantity": "Cl 2p3/2 binding energy from the clean face's vacuum level, in eV", "methods_and_checks": ["Plane-wave PAW DFT in VASP 6.6.1, as the difference of total energies with and without a core hole, corrected on a surface for the hole's periodic images. Each functional takes the same structure, which r²SCAN+rVV10 in our DFT code relaxed, mostly from a learned potential's proposal. Each element's binding energies are tied to one measured line, so the functionals' agreement on their size shows little, and it's their changes between members that test them. The runs have a frozen core, and on our test molecules r²SCAN's 2p shifts of Al, Si, P and S were on average 6 to 7% larger than all-electron PySCF's, by up to 0.6 eV, and some metals' were off by as large a share or more. A small shift whose initial- and final-state parts nearly cancel can be off by a larger one. A member with unlike atoms of an element gives the sort that its note names. Unless the quantity names an element, that atom can be of another element from one member to the next, as the one that binds comes first. Outside metals each face has its own zero, its vacuum level, so a change of binding energy between faces includes that of their potentials, and spectra wouldn't show it as it stands. Members can differ in their site and coverage, and their own records have the known errors."], "members": [{"member": "bare MgO(100)", "note": "2p3/2 of Cl in MoO2Cl2, bonded to Mo, and to Mg of the surface; its sort is unchecked against measurements", "r²SCAN": 203.23, "HSE06": 203.26, "PBEsol": 203.25}, {"member": "bare anatase TiO₂(101)", "note": "2p3/2 of Cl in MoO2Cl2, bonded to Mo, and to Ti of the surface; its own record has a doubt; its sort is unchecked against measurements", "r²SCAN": 203.68, "HSE06": 203.79, "PBEsol": 203.7}, {"member": "bare wurtzite ZnO(10-10)", "note": "2p3/2 of Cl in MoO2Cl2, bonded to Mo, and to Zn of the surface; its own record has a doubt; its sort is unchecked against measurements", "r²SCAN": 204.02, "HSE06": 204.09, "PBEsol": 204.01}, {"member": "bare β-Ga₂O₃(010)", "note": "2p3/2 of Cl in MoO2Cl2, bonded to Mo, and to Ga of the surface; its sort is unchecked against measurements", "r²SCAN": 204.62, "HSE06": 204.68, "PBEsol": 204.65}, {"member": "bare bixbyite Y₂O₃(111)", "note": "2p3/2 of Cl in MoO2Cl2, bonded to Mo, and to Y of the surface; the mean of 1 at 203.44 and 1 at 204.22 in r²SCAN; its own record has a doubt; its sort is unchecked against measurements", "r²SCAN": 203.83, "HSE06": 203.9, "PBEsol": 203.81}, {"member": "bare monoclinic ZrO₂(-111)", "note": "2p3/2 of Cl in MoO2Cl2, bonded to Mo, and to Zr of the surface; its sort is unchecked against measurements", "r²SCAN": 203.59, "HSE06": 203.68, "PBEsol": 203.66}, {"member": "bare bixbyite In₂O₃(111)", "note": "2p3/2 of Cl in MoO2Cl2, bonded to Mo, and to In of the surface; its sort is unchecked against measurements", "r²SCAN": 204.54, "HSE06": 204.6, "PBEsol": 204.5}, {"member": "bare hexagonal La₂O₃(0001)", "note": "2p3/2 of Cl in MoO2Cl2, bonded to Mo, and to La of the surface; its own record has a doubt; its sort is unchecked against measurements. Its energy was slow to settle, as La₂O₃'s is without a hole too.", "r²SCAN": 203.21, "HSE06": 203.3, "PBEsol": 203.22}, {"member": "bare monoclinic HfO₂(-111)", "note": "2p3/2 of Cl in MoO2Cl2, bonded to Mo, and to Hf of the surface; its sort is unchecked against measurements", "r²SCAN": 203.88, "HSE06": 203.95, "PBEsol": 203.93}], "agreement": {"margin": 0.1, "all methods": {"on_each_member's_sign": {"agree": 9, "disagree": 0}, "on_each_pair's_order": {"agree": 31, "disagree": 0, "too_close_to_tell": 5}}, "HSE06 against r²SCAN": {"on_each_member's_sign": {"agree": 9, "disagree": 0}, "on_each_pair's_order": {"agree": 32, "disagree": 0, "too_close_to_tell": 4}, "mean_difference": 0.0722, "mean_absolute_difference_as_percent_of_the_mean_size": 0.0, "mean_absolute_difference_in_changes_between_members_as_percent_of_their_mean_size": 4.4}, "PBEsol against r²SCAN": {"on_each_member's_sign": {"agree": 9, "disagree": 0}, "on_each_pair's_order": {"agree": 31, "disagree": 0, "too_close_to_tell": 5}, "mean_difference": 0.0144, "mean_absolute_difference_as_percent_of_the_mean_size": 0.0, "mean_absolute_difference_in_changes_between_members_as_percent_of_their_mean_size": 7.0}}}, {"quantity": "shift from free MoO2Cl2's Cl bonded to Mo, in eV", "methods_and_checks": ["Plane-wave PAW DFT in VASP 6.6.1, as the difference of total energies with and without a core hole, corrected on a surface for the hole's periodic images. Each functional takes the same structure, which r²SCAN+rVV10 in our DFT code relaxed, mostly from a learned potential's proposal. Each element's binding energies are tied to one measured line, so the functionals' agreement on their size shows little, and it's their changes between members that test them. The runs have a frozen core, and on our test molecules r²SCAN's 2p shifts of Al, Si, P and S were on average 6 to 7% larger than all-electron PySCF's, by up to 0.6 eV, and some metals' were off by as large a share or more. A small shift whose initial- and final-state parts nearly cancel can be off by a larger one. A member with unlike atoms of an element gives the sort that its note names. Unless the quantity names an element, that atom can be of another element from one member to the next, as the one that binds comes first. Outside metals each face has its own zero, its vacuum level, so a change of binding energy between faces includes that of their potentials, and spectra wouldn't show it as it stands. Members can differ in their site and coverage, and their own records have the known errors."], "members": [{"member": "bare MgO(100)", "note": "2p3/2 of Cl in MoO2Cl2, bonded to Mo, and to Mg of the surface; counted from free MoO2Cl2's Cl bonded to Mo; its sort is unchecked against measurements", "r²SCAN": -3.32, "HSE06": -3.33, "PBEsol": -3.31}, {"member": "bare anatase TiO₂(101)", "note": "2p3/2 of Cl in MoO2Cl2, bonded to Mo, and to Ti of the surface; counted from free MoO2Cl2's Cl bonded to Mo; its own record has a doubt; its sort is unchecked against measurements", "r²SCAN": -2.86, "HSE06": -2.8, "PBEsol": -2.86}, {"member": "bare wurtzite ZnO(10-10)", "note": "2p3/2 of Cl in MoO2Cl2, bonded to Mo, and to Zn of the surface; counted from free MoO2Cl2's Cl bonded to Mo; its own record has a doubt; its sort is unchecked against measurements", "r²SCAN": -2.53, "HSE06": -2.5, "PBEsol": -2.56}, {"member": "bare β-Ga₂O₃(010)", "note": "2p3/2 of Cl in MoO2Cl2, bonded to Mo, and to Ga of the surface; counted from free MoO2Cl2's Cl bonded to Mo; its sort is unchecked against measurements", "r²SCAN": -1.92, "HSE06": -1.91, "PBEsol": -1.92}, {"member": "bare bixbyite Y₂O₃(111)", "note": "2p3/2 of Cl in MoO2Cl2, bonded to Mo, and to Y of the surface; the mean of 1 at -3.11 and 1 at -2.32 in r²SCAN; counted from free MoO2Cl2's Cl bonded to Mo; its own record has a doubt; its sort is unchecked against measurements", "r²SCAN": -2.72, "HSE06": -2.69, "PBEsol": -2.76}, {"member": "bare monoclinic ZrO₂(-111)", "note": "2p3/2 of Cl in MoO2Cl2, bonded to Mo, and to Zr of the surface; counted from free MoO2Cl2's Cl bonded to Mo; its sort is unchecked against measurements", "r²SCAN": -2.95, "HSE06": -2.91, "PBEsol": -2.91}, {"member": "bare bixbyite In₂O₃(111)", "note": "2p3/2 of Cl in MoO2Cl2, bonded to Mo, and to In of the surface; counted from free MoO2Cl2's Cl bonded to Mo; its sort is unchecked against measurements", "r²SCAN": -2.01, "HSE06": -1.99, "PBEsol": -2.07}, {"member": "bare hexagonal La₂O₃(0001)", "note": "2p3/2 of Cl in MoO2Cl2, bonded to Mo, and to La of the surface; counted from free MoO2Cl2's Cl bonded to Mo; its own record has a doubt; its sort is unchecked against measurements. Its energy was slow to settle, as La₂O₃'s is without a hole too.", "r²SCAN": -3.34, "HSE06": -3.29, "PBEsol": -3.35}, {"member": "bare monoclinic HfO₂(-111)", "note": "2p3/2 of Cl in MoO2Cl2, bonded to Mo, and to Hf of the surface; counted from free MoO2Cl2's Cl bonded to Mo; its sort is unchecked against measurements", "r²SCAN": -2.67, "HSE06": -2.64, "PBEsol": -2.64}], "agreement": {"margin": 0.1, "all methods": {"on_each_member's_sign": {"agree": 9, "disagree": 0}, "on_each_pair's_order": {"agree": 30, "disagree": 0, "too_close_to_tell": 6}}, "HSE06 against r²SCAN": {"on_each_member's_sign": {"agree": 9, "disagree": 0}, "on_each_pair's_order": {"agree": 32, "disagree": 0, "too_close_to_tell": 4}, "mean_difference": 0.0289, "mean_absolute_difference_as_percent_of_the_mean_size": 1.2, "mean_absolute_difference_in_changes_between_members_as_percent_of_their_mean_size": 4.1}, "PBEsol against r²SCAN": {"on_each_member's_sign": {"agree": 9, "disagree": 0}, "on_each_pair's_order": {"agree": 30, "disagree": 0, "too_close_to_tell": 6}, "mean_difference": -0.00667, "mean_absolute_difference_as_percent_of_the_mean_size": 0.9, "mean_absolute_difference_in_changes_between_members_as_percent_of_their_mean_size": 6.6}}}, {"quantity": "O 1s binding energy from the clean face's vacuum level, in eV", "methods_and_checks": ["Plane-wave PAW DFT in VASP 6.6.1, as the difference of total energies with and without a core hole, corrected on a surface for the hole's periodic images. Each functional takes the same structure, which r²SCAN+rVV10 in our DFT code relaxed, mostly from a learned potential's proposal. Each element's binding energies are tied to one measured line, so the functionals' agreement on their size shows little, and it's their changes between members that test them. The runs have a frozen core, and on our test molecules r²SCAN's 2p shifts of Al, Si, P and S were on average 6 to 7% larger than all-electron PySCF's, by up to 0.6 eV, and some metals' were off by as large a share or more. A small shift whose initial- and final-state parts nearly cancel can be off by a larger one. A member with unlike atoms of an element gives the sort that its note names. Unless the quantity names an element, that atom can be of another element from one member to the next, as the one that binds comes first. Outside metals each face has its own zero, its vacuum level, so a change of binding energy between faces includes that of their potentials, and spectra wouldn't show it as it stands. Members can differ in their site and coverage, and their own records have the known errors."], "members": [{"member": "bare MgO(100)", "note": "1s of O in MoO2Cl2, bonded to Mo, and to Mg of the surface; the mean of 1 at 535.30 and 1 at 535.78 in r²SCAN; its own record has a doubt; its sort is unchecked against measurements. At least one line's energy was slow to settle, probably as electrons drifted into a level that the hole pulls down, so every functional's value may include some or all of that transfer.", "r²SCAN": 535.54, "HSE06": 535.61, "PBEsol": 535.6}, {"member": "bare anatase TiO₂(101)", "note": "1s of O in MoO2Cl2, bonded to Mo, and to Ti of the surface; its own record has a doubt; its sort is unchecked against measurements", "r²SCAN": 536.3, "PBEsol": 536.35}, {"member": "bare wurtzite ZnO(10-10)", "note": "1s of O in MoO2Cl2, bonded to Mo, and to Zn of the surface; its own record has a doubt; its sort is unchecked against measurements. Its energy was slow to settle, probably as electrons drifted into a level that the hole pulls down, so every functional's value may include some or all of that transfer.", "HSE06": 536.48, "PBEsol": 536.41}, {"member": "bare β-Ga₂O₃(010)", "note": "1s of O in MoO2Cl2, bonded to Mo, and to Ga of the surface; its own record has a doubt; its sort is unchecked against measurements. Its energy was slow to settle, probably as electrons drifted into a level that the hole pulls down, so every functional's value may include some or all of that transfer.", "HSE06": 536.98, "PBEsol": 536.97}, {"member": "bare bixbyite Y₂O₃(111)", "note": "1s of O in MoO2Cl2, bonded to Mo, and to Y of the surface; its own record has a doubt; its sort is unchecked against measurements. Its energy was slow to settle, probably as electrons drifted into a level that the hole pulls down, so every functional's value may include some or all of that transfer. Its values, but for PBEsol's, are from a second start, which stops sooner, with less transfer of electrons, and where a transfer is real the first may be the better.", "r²SCAN": 535.88, "HSE06": 535.97, "PBEsol": 535.91}, {"member": "bare monoclinic ZrO₂(-111)", "note": "1s of O in MoO2Cl2, bonded to Mo, and to Zr of the surface; its sort is unchecked against measurements", "r²SCAN": 535.77, "HSE06": 535.81, "PBEsol": 535.88}, {"member": "bare bixbyite In₂O₃(111)", "note": "1s of O in MoO2Cl2, bonded to Mo, and to In of the surface; its own record has a doubt; its sort is unchecked against measurements. Its energy was slow to settle, probably as electrons drifted into a level that the hole pulls down, so every functional's value may include some or all of that transfer.", "r²SCAN": 536.44, "HSE06": 536.54, "PBEsol": 536.47}, {"member": "bare hexagonal La₂O₃(0001)", "note": "1s of O in MoO2Cl2, bonded to Mo, and to La of the surface; its own record has a doubt; its sort is unchecked against measurements. Its energy was slow to settle, as La₂O₃'s is without a hole too.", "r²SCAN": 535.43, "HSE06": 535.52, "PBEsol": 535.49}, {"member": "bare monoclinic HfO₂(-111)", "note": "1s of O in MoO2Cl2, bonded to Mo, and to Hf of the surface; its sort is unchecked against measurements", "r²SCAN": 536.05, "HSE06": 536.08, "PBEsol": 536.14}]}, {"quantity": "shift from free MoO2Cl2's O bonded to Mo, in eV", "methods_and_checks": ["Plane-wave PAW DFT in VASP 6.6.1, as the difference of total energies with and without a core hole, corrected on a surface for the hole's periodic images. Each functional takes the same structure, which r²SCAN+rVV10 in our DFT code relaxed, mostly from a learned potential's proposal. Each element's binding energies are tied to one measured line, so the functionals' agreement on their size shows little, and it's their changes between members that test them. The runs have a frozen core, and on our test molecules r²SCAN's 2p shifts of Al, Si, P and S were on average 6 to 7% larger than all-electron PySCF's, by up to 0.6 eV, and some metals' were off by as large a share or more. A small shift whose initial- and final-state parts nearly cancel can be off by a larger one. A member with unlike atoms of an element gives the sort that its note names. Unless the quantity names an element, that atom can be of another element from one member to the next, as the one that binds comes first. Outside metals each face has its own zero, its vacuum level, so a change of binding energy between faces includes that of their potentials, and spectra wouldn't show it as it stands. Members can differ in their site and coverage, and their own records have the known errors."], "members": [{"member": "bare MgO(100)", "note": "1s of O in MoO2Cl2, bonded to Mo, and to Mg of the surface; the mean of 1 at -3.09 and 1 at -2.61 in r²SCAN; counted from free MoO2Cl2's O bonded to Mo; its own record has a doubt; its sort is unchecked against measurements. At least one line's energy was slow to settle, probably as electrons drifted into a level that the hole pulls down, so every functional's value may include some or all of that transfer.", "r²SCAN": -2.85, "HSE06": -2.83, "PBEsol": -2.87}, {"member": "bare anatase TiO₂(101)", "note": "1s of O in MoO2Cl2, bonded to Mo, and to Ti of the surface; counted from free MoO2Cl2's O bonded to Mo; its own record has a doubt; its sort is unchecked against measurements", "r²SCAN": -2.09, "HSE06": -2.06, "PBEsol": -2.11}, {"member": "bare wurtzite ZnO(10-10)", "note": "1s of O in MoO2Cl2, bonded to Mo, and to Zn of the surface; counted from free MoO2Cl2's O bonded to Mo; its own record has a doubt; its sort is unchecked against measurements. Its energy was slow to settle, probably as electrons drifted into a level that the hole pulls down, so every functional's value may include some or all of that transfer.", "r²SCAN": -2.01, "HSE06": -1.96, "PBEsol": -2.05}, {"member": "bare β-Ga₂O₃(010)", "note": "1s of O in MoO2Cl2, bonded to Mo, and to Ga of the surface; counted from free MoO2Cl2's O bonded to Mo; its own record has a doubt; its sort is unchecked against measurements. Its energy was slow to settle, probably as electrons drifted into a level that the hole pulls down, so every functional's value may include some or all of that transfer.", "r²SCAN": -1.48, "HSE06": -1.46, "PBEsol": -1.49}, {"member": "bare bixbyite Y₂O₃(111)", "note": "1s of O in MoO2Cl2, bonded to Mo, and to Y of the surface; counted from free MoO2Cl2's O bonded to Mo; its own record has a doubt; its sort is unchecked against measurements. Its energy was slow to settle, probably as electrons drifted into a level that the hole pulls down, so every functional's value may include some or all of that transfer. Its values, but for PBEsol's, are from a second start, which stops sooner, with less transfer of electrons, and where a transfer is real the first may be the better.", "r²SCAN": -2.51, "HSE06": -2.47, "PBEsol": -2.55}, {"member": "bare monoclinic ZrO₂(-111)", "note": "1s of O in MoO2Cl2, bonded to Mo, and to Zr of the surface; counted from free MoO2Cl2's O bonded to Mo; its sort is unchecked against measurements", "r²SCAN": -2.63, "HSE06": -2.64, "PBEsol": -2.59}, {"member": "bare bixbyite In₂O₃(111)", "note": "1s of O in MoO2Cl2, bonded to Mo, and to In of the surface; counted from free MoO2Cl2's O bonded to Mo; its own record has a doubt; its sort is unchecked against measurements. Its energy was slow to settle, probably as electrons drifted into a level that the hole pulls down, so every functional's value may include some or all of that transfer.", "r²SCAN": -1.95, "HSE06": -1.91, "PBEsol": -2.0}, {"member": "bare hexagonal La₂O₃(0001)", "note": "1s of O in MoO2Cl2, bonded to Mo, and to La of the surface; counted from free MoO2Cl2's O bonded to Mo; its own record has a doubt; its sort is unchecked against measurements. Its energy was slow to settle, as La₂O₃'s is without a hole too.", "r²SCAN": -2.96, "HSE06": -2.92, "PBEsol": -2.97}, {"member": "bare monoclinic HfO₂(-111)", "note": "1s of O in MoO2Cl2, bonded to Mo, and to Hf of the surface; counted from free MoO2Cl2's O bonded to Mo; its sort is unchecked against measurements", "r²SCAN": -2.35, "HSE06": -2.37, "PBEsol": -2.32}], "agreement": {"margin": 0.1, "all methods": {"on_each_member's_sign": {"agree": 9, "disagree": 0}, "on_each_pair's_order": {"agree": 31, "disagree": 0, "too_close_to_tell": 5}}, "HSE06 against r²SCAN": {"on_each_member's_sign": {"agree": 9, "disagree": 0}, "on_each_pair's_order": {"agree": 32, "disagree": 0, "too_close_to_tell": 4}, "mean_difference": 0.0233, "mean_absolute_difference_as_percent_of_the_mean_size": 1.3, "mean_absolute_difference_in_changes_between_members_as_percent_of_their_mean_size": 4.8}, "PBEsol against r²SCAN": {"on_each_member's_sign": {"agree": 9, "disagree": 0}, "on_each_pair's_order": {"agree": 32, "disagree": 0, "too_close_to_tell": 4}, "mean_difference": -0.0133, "mean_absolute_difference_as_percent_of_the_mean_size": 1.2, "mean_absolute_difference_in_changes_between_members_as_percent_of_their_mean_size": 6.2}}}, {"quantity": "shift from the substrate's own line, of a surface atom that the species has changed, in eV", "methods_and_checks": ["Plane-wave PAW DFT in VASP 6.6.1, as the difference of total energies with and without a core hole, corrected on a surface for the hole's periodic images. Each functional takes the same structure, which r²SCAN+rVV10 in our DFT code relaxed, mostly from a learned potential's proposal. Each element's binding energies are tied to one measured line, so the functionals' agreement on their size shows little, and it's their changes between members that test them. The runs have a frozen core, and on our test molecules r²SCAN's 2p shifts of Al, Si, P and S were on average 6 to 7% larger than all-electron PySCF's, by up to 0.6 eV, and some metals' were off by as large a share or more. A small shift whose initial- and final-state parts nearly cancel can be off by a larger one. A member with unlike atoms of an element gives the sort that its note names. Unless the quantity names an element, that atom can be of another element from one member to the next, as the one that binds comes first. Outside metals each face has its own zero, its vacuum level, so a change of binding energy between faces includes that of their potentials, and spectra wouldn't show it as it stands. Members can differ in their site and coverage, and their own records have the known errors."], "members": [{"member": "bare MgO(100)", "note": "2p3/2 of surface Mg bonded to 5 O, and to O of the species; its sort is unchecked against measurements", "r²SCAN": 0.7, "HSE06": 0.75, "PBEsol": 0.68}, {"member": "bare anatase TiO₂(101)", "note": "2p3/2 of surface Ti bonded to 5 O, and to O of the species; its own record has a doubt; its sort is unchecked against measurements", "r²SCAN": 0.05, "HSE06": 0.03, "PBEsol": 0.04}, {"member": "bare wurtzite ZnO(10-10)", "note": "2p3/2 of surface Zn bonded to 3 O, and to O of the species; its own record has a doubt; its sort is unchecked against measurements", "r²SCAN": 0.21, "HSE06": 0.22, "PBEsol": 0.22}, {"member": "bare β-Ga₂O₃(010)", "note": "2p3/2 of surface Ga bonded to 3 O, and to O of the species; its sort is unchecked against measurements", "r²SCAN": -0.39, "HSE06": -0.43, "PBEsol": -0.32}, {"member": "bare bixbyite Y₂O₃(111)", "note": "3d5/2 of surface Y bonded to 5 O, and to O of the species; its own record has a doubt; its sort is unchecked against measurements", "r²SCAN": 0.49, "HSE06": 0.51, "PBEsol": 0.43}, {"member": "bare monoclinic ZrO₂(-111)", "note": "3d5/2 of surface Zr bonded to 6 O, and to O of the species; its sort is unchecked against measurements", "r²SCAN": -0.07, "HSE06": -0.06, "PBEsol": -0.08}, {"member": "bare bixbyite In₂O₃(111)", "note": "3d5/2 of surface In bonded to 5 O, and to O of the species; its sort is unchecked against measurements", "r²SCAN": 0.53, "HSE06": 0.55, "PBEsol": 0.48}, {"member": "bare hexagonal La₂O₃(0001)", "note": "1s of surface O bonded to 3 La, and to Mo of the species; its own record has a doubt; its sort is unchecked against measurements. Its energy was slow to settle, as La₂O₃'s is without a hole too.", "r²SCAN": 1.77, "HSE06": 1.87, "PBEsol": 1.63}, {"member": "bare monoclinic HfO₂(-111)", "note": "4f7/2 of surface Hf bonded to 6 O, and to O of the species; its sort is unchecked against measurements", "r²SCAN": -0.05, "HSE06": -0.04, "PBEsol": -0.06}], "agreement": {"margin": 0.1, "all methods": {"on_each_member's_sign": {"agree": 6, "disagree": 0, "too_close_to_tell": 3}, "on_each_pair's_order": {"agree": 32, "disagree": 0, "too_close_to_tell": 4}}, "HSE06 against r²SCAN": {"on_each_member's_sign": {"agree": 6, "disagree": 0, "too_close_to_tell": 3}, "on_each_pair's_order": {"agree": 32, "disagree": 0, "too_close_to_tell": 4}, "mean_difference": 0.0178, "mean_absolute_difference_as_percent_of_the_mean_size": 6.6, "mean_absolute_difference_in_changes_between_members_as_percent_of_their_mean_size": 6.4}, "PBEsol against r²SCAN": {"on_each_member's_sign": {"agree": 6, "disagree": 0, "too_close_to_tell": 3}, "on_each_pair's_order": {"agree": 33, "disagree": 0, "too_close_to_tell": 3}, "mean_difference": -0.0244, "mean_absolute_difference_as_percent_of_the_mean_size": 8.9, "mean_absolute_difference_in_changes_between_members_as_percent_of_their_mean_size": 9.1}}}]}